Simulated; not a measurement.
{"formula": "PuB2", "space_group": "P6/mmm", "property": "optical response and colour of a metal", "method": {"name": "r²SCAN", "program": "dft", "known_error": "In our tests on 21 metals, its reflectance near 633 nm missed the measured one by 4 percentage points in the median, but by 19 to 28 in copper, TiN and AuAl₂, and in an earlier test by 38 in VN."}, "notes": ["The spectrum is that of independent particles, without local fields or spin–orbit coupling. The free electrons' damping isn't calculated, but taken as 0.1 eV. The transitions between bands are smeared by 0.1 eV, and their lifetimes, which would smooth peaks and dips, are left out.", "A reflectance is a flat surface's at normal incidence, and the colour is that of its mirror reflection in daylight. They and ε are means over polarisations. The film is free-standing and has that mean ε, and the sunlight is AM1.5G. The sphere is far smaller than the wavelength, and a value for a range is a mean over photon energy.", "The lowest plasmon is taken as the first energy at which ε₁ rises through zero with an ε₂ under 2, or under 5 if that zero is sharp. The strongest peak of energy loss can lie far higher. Over 8 eV ε₁ often grazes zero, so the plasmon can be many eV wide, and another zero could have counted. Its energy hasn't been tested against measurement.", "The remaining notes are on the crystal's structure and ground state.", "A partly filled 5f shell has several states in r²SCAN, and a calculation can end in one that is up to 0.1 eV per atom above the lowest, with another gap and another ranking of the magnetic orders. In our tests, r²SCAN's volumes for metals with moments on plutonium ran from 6% too small to 10% too large.", "The ground state's moments on plutonium are the spins alone, without the orbital moments that spin–orbit coupling brings. The real moments on plutonium, and their order, may be quite different, and in many such metals they vanish.", "DFT can miss strong correlation in the 5f bands of plutonium, so the real states at the Fermi level may be quite different.", "r²SCAN can give a metal moments that are too large, or that the real one lacks, and can choose the wrong order."], "caution": "Some of these results are doubtful; see the notes after them.", "values": {"unscreened_plasma_energy_of_free_electrons_eV": 3.85, "polarisation_of_plasmon_and_onset": "across c", "lowest_plasmon_eV": 17.42, "interband_onset_eV": null, "reflectance_percent": {"450 nm": 51, "550 nm": 57, "633 nm": 57, "650 nm": 58}, "permittivity_at_633_nm": {"ε1": -0.99, "ε2": 22}, "interband_ε2": {"0.5 eV": 66, "0.75 eV": 46, "1 eV": 37, "1.25 eV": 28, "1.5 eV": 28, "2 eV": 21, "3 eV": 14, "5 eV": 7.5}, "plasmonic_quality_−ε1/ε2_at_633_nm": 0.05, "colour_CIELAB": {"L*": 79, "a*": -2, "b*": 5, "C*": 5}, "sunlight_absorbed_by_an_opaque_piece_percent": 41, "daylight_through_a_10_nm_film_percent": 21, "width_of_hyperbolic_range_eV": null, "absorption_of_a_small_sphere_in_water_um2_per_um3": {"400 to 700 nm": 15, "700 to 1350 nm": 4.7}, "mean_interband_ε2_from_800_to_2500_nm": 38}, "structure": {"cell": {"a": 3.184, "c": 4.03}, "sites": [["Pu", "1a", 0, 0, 0], ["B", "2d", "1/3", "2/3", 0.5]], "relaxed_in": "r²SCAN", "starting_structure": "a measured one from the Crystallography Open Database"}, "ground_state": {"method": "r²SCAN", "program": "dft", "energy_above_hull_meV_per_atom": 26, "magnetic_order": "antiferromagnetic"}, "notes_on_the_results": {"notes": ["The free electrons' plasma energy is 3.85 eV (4.1 across c and 3.4 along c). The plasmon is given for light polarised across c, where the crystal conducts best. That polarisation's ε₁ first rises through zero at 1.32 eV, but with an ε₂ of 22 that is too damped to count as a plasmon. The lowest zero that is sharp, or has little loss, is the plasmon at 17.42 eV.", "For light polarised across c, the ε₂ of the transitions between bands is already over 1 at 0.3 eV, the lowest energy that is looked at, so no onset is given. A clear window, in which it stays under 1 just above the plasmon, is looked for only where the plasmon lies under 5 eV.", "At 633 nm, by axis, ε is 1.8 + 23i across c and −6.6 + 19i along c. Depending on the polarisation, the reflectance runs from 53 to 60%, a contrast of 7 points.", "The absorption of a small sphere of it in water has no strong, clear peak between 0.5 and 5 eV, but rises to 49 μm² per μm³ by 5 eV. The sphere's plasmon needs ε₁ near −3.5 and a small ε₂.", "From 1.45 eV to 2.32 eV, ε₁ is negative for one polarisation and positive for another, and that is the widest of several such stretches. But to count as hyperbolic it has to be larger in size than ε₂ in both, and no such range is 0.05 eV wide. Within that stretch it comes nearest at 1.73 eV, where ε is 6.5 + 26i across c and −12 + 27i along c.", "These are the figures of the magnetic order that is given, and can change much with that order. The plasma energy and colour can be far off if the moments are false. Correlation, which makes the electrons of a narrow f band heavier, is left out, so the real plasma energies are probably lower. Its magnetic order, with its orbitals, has less symmetry than the structure, and so adds to any difference between polarisations. Domains, or warmth, would average that part out. r²SCAN misplaces the f levels of Pu, so the transitions from or to them are unreliable.", "The order of its spins splits polarisations that the structure makes alike, so its contrast between polarisations and any hyperbolic range may owe something to that order, and aren't given as values.", "The remaining notes are on the crystal's structure and ground state.", "In its magnetic order, a distortion strains the crystal by up to 0.8%, which is averaged out in the structure that is given."]}, "run_times": {"this_property": ["r²SCAN single point with independent-particle optics (6 atoms, 1,188 k-points, 48 empty bands, spin-polarised): 28 min on 4 vCPUs (AMD EPYC)."]}}